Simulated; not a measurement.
{"formula": "Sc8CuIn3", "space_group": "P6_3mc", "property": "magnetic moments under pressure", "method": {"name": "r²SCAN, from cells of slightly less and more volume with the shape and atoms relaxed, at 0 K", "program": "dft", "known_error": "In our tests of r²SCAN on three strongly magnetic metals, the net moment's fall with pressure was within 12% of the measured one in two of them, but three times too small in YFe₂, and in 29 crystals whose d ln m/d ln V was 1 or more, another meta-GGA found no magnetic order in half, and typically differed by a factor of two in the rest."}, "notes": ["The remaining notes are on the crystal's structure and ground state.", "r²SCAN can give a metal moments that are too large, or that the real one lacks, and can choose the wrong order."], "caution": "The crystal's structure or ground state is in some doubt; see the notes after the results.", "values": {"log_moment_slope_with_log_volume": 0.03, "hydrostatic_bulk_modulus_GPa": 71.6}, "structure": {"cell": {"a": 9.857, "c": 6.341}, "sites": [["Sc", "2a", 0, 0, 0], ["Sc", "2b", "1/3", "2/3", 0.1271], ["Sc", "6c", 0.1767, 0.8233, 0.7639], ["Sc", "6c", 0.4792, 0.5208, 0.4863], ["Cu", "2b", "1/3", "2/3", 0.7171], ["In", "6c", 0.1648, 0.8352, 0.2472]], "relaxed_in": "r²SCAN", "starting_structure": "a guess, made by putting other elements into another crystal's structure, and relaxing or resizing it with learned potentials"}, "ground_state": {"method": "r²SCAN", "program": "dft", "energy_above_hull_meV_per_atom": 9, "magnetic_order": "ferromagnetic", "kind_of_order_is_decided_in_this_method": false}, "notes_on_the_results": {"notes": ["With 2% less and more volume (steps of 0.02 in ln V), and the shape and atoms relaxed, in the same magnetic order, the pressure changes by +1.49 and −1.38 GPa, which is a bulk modulus of 71.6 GPa. Each 1% of volume changes a by 0.30% and c by 0.40%.", "The integral of the spin density's size, which is 0.16 μB per atom, changes by +0.06% when squeezed and by +0.16% when stretched, so d ln m/d ln V is 0.03. The net moment changes by +0.010 and −0.007 μB per formula unit.", "The remaining notes are on the crystal's structure and ground state.", "The magnetic order is undecided, since the lowest states are too close to rank with confidence."]}, "run_times": {"this_property": ["r²SCAN relaxation in a fixed cell, 5 runs (24 atoms, 200 k-points, spin-polarised): from 2.4 min (1 step) to 6.5 min (4 steps) on 16 vCPUs (Intel Xeon), summing to 20 min."]}}